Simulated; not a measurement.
{"formula": "Ba(N3)2", "space_group": "P2_1/m", "property": "point defect", "of": {"defect": "C on N's site", "site": ["N", "2e", 0.3506, 0.25, 0.8923]}, "method": {"name": "r²SCAN supercell at one k-point, searched from several starting structures in PBEsol, corrected for its size, and set against HSE06's band edges", "program": "VASP 6.6.1, with our DFT code for the band edges and the permittivity, and pydefect 0.10.1 for the correction", "known_error": "Twenty-four acceptors' levels were 0.26 eV from measured ones on average, and mostly too deep; formation energies were 0.5 eV off for Schottky and Frenkel pairs, nearly all in halides, and a like calculation of neutral oxygen vacancies was 0.8 eV off."}, "notes": ["The remaining notes are on the crystal's structure and ground state.", "r²SCAN makes azides too stable beside N₂. So an azide can seem stable though the real one would release energy by giving off N₂.", "The gap in r²SCAN is typically 20 to 30% too narrow, by our tests."], "caution": "Some of these results are doubtful; see the notes after them.", "values": {"host_band_gap_eV": 5.09, "stable_charges": [0, -1], "transition_levels": [{"charges": "0/-1", "above_valence_band_eV": 1.61, "below_conduction_band_eV": 3.49}], "formation_energy_with_fermi_level_at_valence_band_top_eV": {"0": 2.32, "-1": 3.93}, "formation_energy_with_fermi_level_in_mid_gap_eV": 1.38, "growth_for_these_energies": {"chemical_potentials_from_elements_at_0_K_eV": {"C": -1.72, "N": 0.0}, "in_equilibrium_with": ["the phases into which the crystal would decompose, in its place", "solid BaN₂ from the Materials Project", "solid BaCN₂ from our own calculations"]}, "unpaired_electrons": {"0": 1, "-1": 0}, "capture_of_a_carrier": {"charge_before": 0, "captures": "electron", "zero_phonon_line_eV": 3.49, "relaxation_energy_eV": 0.85, "mean_phonon_energy_meV": 51, "huang_rhys_factor": 16.7, "classical_barrier_to_nonradiative_capture_eV": 2.05, "emission_peak_if_radiative_eV": 2.64, "emission_width_at_300_K_eV": 0.56}}, "structure": {"cell": {"a": 5.451, "b": 4.389, "c": 9.632, "beta": 99.26}, "sites": [["Ba", "2e", 0.1723, 0.25, 0.2174], ["N", "2e", 0.1384, 0.25, 0.9033], ["N", "2e", 0.3506, 0.25, 0.8923], ["N", "2e", 0.5613, 0.25, 0.8838], ["N", "2e", 0.709, 0.25, 0.3342], ["N", "2e", 0.7423, 0.25, 0.4576], ["N", "2e", 0.7752, 0.25, 0.5813]], "relaxed_in": "r²SCAN", "starting_structure": "a measured one from the Crystallography Open Database"}, "ground_state": {"method": "r²SCAN", "program": "our DFT code", "energy_above_hull_meV_per_atom": 65, "magnetic_order": "none"}, "notes_on_the_results": {"notes": ["Charges from +3 to −1 were calculated, in a supercell of 56 atoms whose images lie 10.3 Å apart. There, at one mean-value k-point, away from Γ, VASP relaxed 17 defect structures with PBEsol, and then, with r²SCAN, the best at each charge that the defect held. A relaxation stops, often at its first step in the second functional, once it is predicted to gain under 4 meV more in the first or 8 meV in the second, and that gain is counted. One that runs out of steps may have up to 50 meV left. The size correction (after Kumagai and Oba) uses a static permittivity of 5.3 to 8.1 by axis. Of three sites it is on the one that is lowest at a charge of −1, by 2.52 and 2.73 eV in PBEsol. Its other charges were started only there, and on another site its levels may differ. Of the six sites that N has, only three were calculated.", "Aligned by the mean electrostatic potential, HSE06's valence-band top lies 0.48 eV below r²SCAN's, and its conduction-band bottom 0.34 eV above r²SCAN's, whose gap is 4.27 eV with the supercell's settings. Unless it is said below, a deep level stays put while those edges move, so its depth changes by that edge's shift.", "At a charge of −1, it has 2 N at 1.23 Å, where N had 2 N at 1.17 Å. At a charge of 0, with one unpaired electron and 80% of the atoms' spin on two N, it has 2 N at 1.23 Å, where N had 2 N at 1.17 Å.", "By these energies the crystal can't form from N₂ at 1000 K and 1 bar (−1.03 eV for N), so, of the growths that its competing phases allow, the one that needs the least of that gas is taken, whether or not it is the best. These energies put the crystal 56 meV per atom above its competing phases of other formulas, so it is taken as level with them, which narrows the chemical potentials' range or fixes them.", "At a charge of 0 the defect can capture an electron from the conduction-band bottom, which frees 3.49 eV. The atoms then move, by 4.1 amu^½ Å in mass-weighted distance, and give 0.85 eV to phonons, so the emission peaks at 2.64 eV. Of that relaxation, 0.44 eV is the correction for the cell's size, mostly for the ions' polarisation beyond it. The motion and its forces are only those within the cell. By the forces that set off that motion, the phonons' mean energy is 51 meV, and so the Huang–Rhys factor is 17. That makes the band 0.49 eV wide at half its height in the cold, and 0.56 eV at 300 K. The two states' parabolas cross 2.0 eV up, which is the classical barrier to capture without light. Any error in HSE06's gap passes into these energies. Stiff modes rule the phonons' mean energy, so the Huang–Rhys factor is a lower bound. The electron is taken from its band's edge, though by this method it first traps itself in this crystal, by 1.02 eV, which would lower the zero-phonon line by as much. In our tests in GaN, this method's emission peaks were 0.15 to 0.9 eV too low.", "These numbers aren't settled, and are only for information. With the Fermi level at the valence-band top, the formation energy came out at 3.46 eV at a charge of +1.", "With the Fermi level at the valence-band top, the formation energy is 4.00 eV at a charge of +3 and 3.77 eV at +2. By these runs those charges are never stable, and in a larger cell the defect may not keep them.", "With the Fermi level less than 1.17 eV below the conduction-band bottom its energy is below zero, so it would form until it had pushed the Fermi level back. No growth is in equilibrium with so unstable a crystal. Its own atoms' chemical potentials are on average 0.06 eV higher than those that are used, and one element's may be many times that, which would shift the formation energies, but not the levels.", "Only the nearest neighbours are listed, so longer bonds may be left out. HSE06 often makes so wide a gap too narrow, by a few tenths of an eV or, in the widest, by over 2 eV, so levels may lie further from one edge or both than is given, and one just inside the true gap may be missed. The edges' error also passes into the formation energies of charged states, and of those with a shallow or localised carrier."]}, "run_times": {"this_property": ["Our DFT code, r²SCAN single point (14 atoms, 48 k-points): 8 s on 4 vCPUs (AMD EPYC).", "Our DFT code, HSE06 single point with band energies (14 atoms, 24 k-points, bands at 1 k-point): 43 s on 16 vCPUs (AMD EPYC).", "Our DFT code, r²SCAN single point with band energies (14 atoms, 105 k-points, bands at 4 k-points): 11 s on 4 vCPUs (AMD EPYC).", "Our DFT code, r²SCAN DFPT Γ-point phonons, permittivity and Born charges with their ground state (14 atoms, 48 k-points, further k-points of its own for the field's response): 17 s on 16 vCPUs (AMD EPYC).", "pydefect, finite-size charge corrections, 21 runs: 2 to 4 s each on 4 vCPUs (AMD EPYC), summing to 57 s.", "Its runs, timed or not, include those on the perfect crystal, and any on an element, but not those behind its hull of competing phases."]}}